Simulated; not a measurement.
{"formula": "Na2CuPt2O6", "space_group": "C2/m", "property": "a calculation that gave no result", "of": {"calculation": "magnetocrystalline anisotropy", "settings": {"functional": "r2SCAN", "self-consistent": false}}, "method": {"name": "magnetocrystalline anisotropy, for the crystal as relaxed in r²SCAN+U (U = 3 eV on Cu)", "program": "dft"}, "notes": ["The remaining notes are on the crystal's structure and ground state.", "In our tests on ten oxides and oxychlorides of divalent Cu, the gap in r²SCAN with a U missed measured ones by 0.4 eV on average, and was from 1.0 too narrow to 0.4 too wide.", "r²SCAN+U can choose the wrong magnetic order, or give one to a crystal that really has none.", "Where Cu is beyond divalent, the gap and the moments can be false: r²SCAN with a U gave both to LaCuO₃, whose films are paramagnetic metals (Wang et al., arXiv:2504.07369, 2025)."], "caution": "The crystal's structure or ground state is in some doubt; see the notes after the results.", "structure": {"cell": {"a": 5.244, "b": 9.46, "c": 5.571, "beta": 107.42}, "sites": [["Na", "4g", 0, 0.1601, 0], ["Cu", "2c", 0, 0, 0.5], ["Pt", "4h", 0, 0.3348, 0.5], ["O", "4i", 0.2655, 0, 0.3161], ["O", "8j", 0.2318, 0.1791, 0.697]], "relaxed_in": "r²SCAN+U (U = 3 eV on Cu)", "starting_structure": "a calculated one from the Alexandria database"}, "ground_state": {"method": "r²SCAN+U", "program": "dft", "energy_above_hull_meV_per_atom": 0, "magnetic_order": "antiferromagnetic", "kind_of_order_is_decided_in_this_method": false}, "notes_on_the_results": {"notes": ["The anisotropy is not settled, since second variation couldn't be solved, and self-consistent runs alone aren't made for an order of so low a symmetry. The finest k-mesh has 40 points, with a smearing of 0.05 eV.", "The remaining notes are on the crystal's structure and ground state.", "The magnetic order is undecided, since the lowest states are too close to rank with confidence.", "The gap depends on the order: in r²SCAN+U and on the same k-points, another state, with a net moment of 1.0 μB per formula unit, has a gap that is 0.18 eV narrower."]}, "run_times": {"this_calculation": ["r²SCAN single point with force-theorem magnetic anisotropy, stopped by an error (22 atoms, 40 k-points, spin-polarised): 48 s on 16 vCPUs (Intel Xeon).", "r²SCAN single point (22 atoms, 40 k-points, spin-polarised): 24 s on 16 vCPUs (Intel Xeon).", "pymatgen, Ewald sums of magnetic dipoles: 1 s on 4 vCPUs (AMD EPYC).", "Together these used 19 vCPU-minutes."]}}